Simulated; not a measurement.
{"material": "amorphous SiO₂/largely crystalline HfO₂ with an oxide layer of 50% B and 50% Sc", "family": "dipole layers between amorphous silica and largely crystalline hafnia", "design": {"dopant": "B", "codopant": "Sc", "share": 50}, "added_cations_1e14_per_cm2": {"B": 3.63, "Sc": 3.63}, "method": "Learned potentials made this structure. NEP89 quenched the two films, and PET-MAD relaxed them, and then, with every mass set to 25 u, melted the middle of the stack at 5000 K, held it at 3200 K for 4.5 ps, cooled it to 1400 K in 9 ps and then to 100 K, and relaxed it. r²SCAN at 500 eV (PAW, Γ point, dipole correction) then relaxed it for up to 12 steps, towards 0.12 eV/Å. Atoms tagged 0 stayed where the potentials put them, and those tagged 2 moved as one body. The undoped stacks' and crystalline oxides' values were calculated beforehand in the DFT code, with the same PAW files. A threshold shift is the vacuum step of a blank, which is the same stack with a layer of HfO₂, less this stack's.", "check_against_measurements": "This method missed its check: for six elements, differences between mean shifts were 0.32 V off, where 0.25 was allowed and predicting no change gives 0.44. That supports a large change's direction, and not its size. The other quantities are unchecked. No measured shift was compared for B. Measured with Sc alone, in other stacks: −0.05 V for a whole film of its oxide, with fixed charge taken out (Adachi et al., ECS Transactions 11(4), 157, 2007).", "limits": "There is no silicon channel, gate metal or fixed charge, and the layer was put at the interface by hand. The potentials have no explicit long-range electrostatics. PET-MAD's energies favour large dipoles more than r²SCAN's do, so it probably exaggerates differences between layers. The slab's free faces can set its gap. The melt's height is fixed by an assumed volume for each oxide, which the added thickness mostly repeats.", "note": "This is one small glass. Its step scatters from glass to glass by 0.6 to 1.2 V, depending on the layer, so only the mean of many is a prediction. A state's shares are as the DFT code divides it among the atoms, and another division would give other shares.", "zero_of_the_shifts": "The blank only adds HfO₂ to HfO₂, which should shift nothing, yet its vacuum step lies 0.26 ± 0.05 V from that of the stack with no layer, for an unknown cause. So the zero of these shifts is unsure by about that much, and those from the blank were mostly more negative than the measured ones. This layer's mean shift is negative from the blank and positive from the stack with no layer, so the calculation doesn't show which way it moves a threshold.", "threshold_shift_of_all_cells_V": {"mean": -0.208, "standard_error": 0.075, "cells": 126, "mean_from_the_stack_with_no_layer": 0.061}, "r2SCAN": {"vacuum_step_hafnia_less_silica_eV": -0.902, "slab_gap_eV": 4.086, "highest_filled_state_shares": {"O": 0.95, "Si": 0.02, "Hf": 0.01, "B": 0.01, "Sc": 0.01}, "lowest_empty_state_shares": {"O": 0.44, "Si": 0.0, "Hf": 0.49, "B": 0.04, "Sc": 0.02}, "threshold_shift_V": -0.939, "largest_force_left_eV_per_angstrom": 0.106, "dopants": {"B": {"effective_coordination_number": 2.94, "oxygen_bond_angstrom": 1.369, "share_of_its_oxygens_on_Si": 0.09, "share_of_its_oxygens_on_Hf": 0.82}, "Sc": {"effective_coordination_number": 4.3, "oxygen_bond_angstrom": 2.047, "share_of_its_oxygens_on_Si": 0.44, "share_of_its_oxygens_on_Hf": 0.61}}, "Si_O_Si_bridges": 42, "oxygens_on_one_Si": 12, "O_O_bonds": 0}, "structure_from_the_learned_potentials": {"cell_angstrom": [10.5, 10.5, 29.0], "elements": "O Si O Si O O Si Si O Si O Si O O O O Si O O O O Si Si O O O Si O O O O O Si O O O O Si O O O O Si O O Si Si Si O O O Si O O Si O O O O O O Si Si O O O O O Si Si Si Si O Hf O O Hf O O O Hf Hf O O O Hf O Hf O Hf O O Hf O O O O Hf O O O O O Hf Hf O O Hf Hf O O Hf Hf O Hf O O Hf O O O O O O O O Hf O Hf O Hf O O O O O O Hf O O O Hf Hf Hf B B Sc O Sc B O O O O Sc O B O O Sc O O O O", "tags": "00111000011111000101011110011001010101110110101111110011011000000000001111222222211212111121222212111111212122222222212111122221112212121111211111111111111111111111", "positions_angstrom": [[10.264, 2.8, 5.583], [2.263, 7.018, 7.127], [8.424, 6.451, 13.316], [4.372, 1.581, 13.74], [3.904, 7.328, 10.933], [3.798, 2.827, 8.372], [10.419, 5.594, 7.623], [8.931, 3.667, 6.092], [3.517, 6.931, 6.124], [5.5, 7.192, 11.125], [4.235, 0.442, 10.098], [3.852, 2.027, 9.802], [7.305, 3.318, 11.546], [5.957, 8.766, 10.703], [2.628, 7.058, 8.708], [5.298, 7.05, 7.948], [6.586, 6.3, 8.54], [8.377, 2.855, 19.123], [7.691, 7.498, 8.605], [8.933, 6.79, 10.758], [1.378, 5.684, 6.944], [9.286, 3.092, 14.396], [5.65, 10.343, 16.023], [9.316, 2.497, 10.148], [0.958, 0.064, 11.437], [4.754, 1.205, 6.431], [3.985, 2.627, 6.768], [6.739, 0.839, 10.603], [9.274, 2.29, 12.914], [5.816, 10.239, 8.401], [1.142, 0.468, 6.213], [7.209, 0.188, 15.907], [9.658, 3.0, 8.653], [9.062, 8.505, 16.758], [2.437, 2.69, 6.219], [0.32, 6.727, 15.724], [10.167, 6.987, 8.399], [9.446, 6.181, 12.132], [4.935, 2.848, 10.69], [4.648, 0.812, 15.123], [7.506, 3.908, 5.305], [1.466, 8.234, 10.759], [5.709, 10.209, 10.009], [3.308, 9.922, 7.523], [9.692, 4.583, 11.814], [5.055, 7.336, 6.361], [0.679, 9.533, 10.124], [9.082, 7.642, 9.411], [6.169, 6.073, 10.085], [5.734, 1.555, 12.862], [9.602, 9.1, 9.957], [6.195, 2.136, 11.433], [1.452, 8.335, 6.619], [1.031, 9.946, 8.62], [2.482, 6.93, 10.329], [2.356, 2.006, 10.363], [5.306, 8.948, 6.137], [1.98, 5.565, 10.985], [5.841, 6.646, 12.572], [5.923, 6.235, 5.495], [10.247, 4.506, 8.805], [1.723, 9.815, 7.198], [6.281, 4.722, 6.067], [6.855, 5.044, 7.556], [4.933, 3.802, 6.139], [8.547, 2.899, 7.474], [9.44, 5.187, 6.402], [0.447, 2.175, 8.068], [0.943, 2.064, 6.498], [4.836, 10.209, 7.096], [1.927, 1.442, 11.824], [8.925, 3.129, 11.599], [2.825, 9.293, 16.391], [1.949, 1.376, 19.634], [0.518, 6.372, 23.631], [0.513, 8.814, 23.693], [9.267, 2.426, 23.27], [2.264, 6.421, 21.672], [4.013, 6.371, 23.63], [2.265, 1.174, 21.688], [2.264, 7.667, 23.262], [4.353, 4.005, 18.36], [3.945, 10.412, 19.974], [9.264, 9.146, 21.88], [2.583, 4.971, 17.733], [5.766, 2.426, 23.27], [9.423, 1.93, 15.472], [5.602, 1.149, 19.338], [10.299, 4.393, 17.26], [2.27, 6.274, 19.488], [5.761, 6.425, 21.672], [3.639, 2.444, 19.438], [0.517, 5.009, 22.154], [2.264, 3.892, 21.873], [7.515, 8.814, 23.695], [0.515, 3.571, 23.689], [7.37, 0.305, 19.953], [9.264, 7.67, 23.263], [0.094, 4.135, 14.493], [0.407, 2.554, 19.457], [2.59, 4.879, 14.405], [4.929, 5.16, 14.992], [5.107, 0.071, 17.617], [9.058, 7.366, 15.15], [4.015, 10.261, 22.171], [0.483, 10.388, 20.069], [9.267, 6.422, 21.676], [3.582, 9.116, 18.455], [7.516, 10.262, 22.173], [5.766, 3.897, 21.875], [7.516, 1.129, 23.648], [2.265, 2.424, 23.271], [0.515, 10.261, 22.171], [9.268, 3.892, 21.871], [7.518, 5.008, 22.152], [0.518, 1.127, 23.647], [4.013, 8.812, 23.691], [9.207, 1.179, 19.567], [4.016, 1.126, 23.646], [7.172, 6.607, 15.509], [4.1, 5.152, 19.996], [5.83, 2.72, 18.221], [0.728, 5.147, 20.071], [5.766, 9.15, 21.883], [7.518, 3.571, 23.685], [5.765, 1.178, 21.688], [5.764, 7.668, 23.262], [3.818, 7.65, 19.873], [5.31, 6.97, 16.223], [9.506, 0.09, 17.943], [4.014, 5.008, 22.154], [2.264, 9.147, 21.88], [7.721, 5.392, 19.906], [9.266, 1.173, 21.69], [0.823, 10.477, 15.882], [7.513, 6.374, 23.626], [5.394, 8.834, 15.504], [9.627, 4.364, 19.049], [7.921, 3.934, 14.403], [9.636, 9.065, 14.204], [4.014, 3.569, 23.687], [1.173, 5.062, 16.037], [9.218, 0.031, 15.934], [5.656, 6.786, 19.533], [8.274, 6.672, 19.632], [2.794, 8.228, 15.441], [0.815, 8.68, 13.1], [0.342, 6.726, 12.753], [1.354, 4.646, 12.681], [3.888, 4.425, 14.492], [1.285, 2.724, 12.489], [2.188, 0.326, 17.887], [2.306, 8.456, 14.212], [7.44, 7.741, 19.717], [6.742, 5.405, 13.886], [9.445, 6.693, 18.926], [1.861, 10.297, 16.641], [5.252, 8.062, 17.966], [3.134, 0.948, 12.837], [10.117, 8.604, 18.447], [1.632, 7.973, 18.576], [5.548, 5.6, 17.86], [3.271, 7.072, 15.951], [4.106, 3.144, 14.054]]}, "structure_after_r2SCAN": {"cell_angstrom": [10.5, 10.5, 29.0], "elements": "O Si O Si O O Si Si O Si O Si O O O O Si O O O O Si Si O O O Si O O O O O Si O O O O Si O O O O Si O O Si Si Si O O O Si O O Si O O O O O O Si Si O O O O O Si Si Si Si O Hf O O Hf O O O Hf Hf O O O Hf O Hf O Hf O O Hf O O O O Hf O O O O O Hf Hf O O Hf Hf O O Hf Hf O Hf O O Hf O O O O O O O O Hf O Hf O Hf O O O O O O Hf O O O Hf Hf Hf B B Sc O Sc B O O O O Sc O B O O Sc O O O O", "tags": "00111000011111000101011110011001010101110110101111110011011000000000001111222222211212111121222212111111212122222222212111122221112212121111211111111111111111111111", "positions_angstrom": [[10.264, 2.8, 5.583], [2.263, 7.018, 7.127], [8.181, 6.379, 13.319], [4.133, 1.715, 13.642], [3.812, 7.336, 10.919], [3.798, 2.827, 8.372], [10.419, 5.594, 7.623], [8.931, 3.667, 6.092], [3.517, 6.931, 6.124], [5.405, 7.212, 11.079], [4.134, 0.431, 10.042], [3.739, 2.015, 9.786], [7.16, 3.321, 11.425], [5.865, 8.77, 10.67], [2.628, 7.058, 8.708], [5.298, 7.05, 7.948], [6.586, 6.3, 8.54], [7.734, 3.002, 18.892], [7.691, 7.498, 8.605], [8.793, 6.807, 10.752], [1.378, 5.684, 6.944], [8.91, 3.118, 14.342], [5.131, 10.437, 15.958], [9.256, 2.486, 10.127], [0.805, 0.08, 11.385], [4.754, 1.205, 6.431], [3.985, 2.627, 6.768], [6.603, 0.839, 10.653], [9.002, 2.27, 12.891], [5.816, 10.239, 8.401], [1.142, 0.468, 6.213], [6.704, 0.22, 15.85], [9.658, 3.0, 8.653], [8.661, 8.604, 16.701], [2.437, 2.69, 6.219], [-0.091, 6.849, 15.503], [10.167, 6.987, 8.399], [9.212, 6.159, 12.138], [4.756, 2.833, 10.741], [4.231, 1.006, 15.076], [7.506, 3.908, 5.305], [1.374, 8.223, 10.722], [5.616, 10.216, 9.999], [3.308, 9.922, 7.523], [9.496, 4.579, 11.765], [5.055, 7.336, 6.361], [0.622, 9.528, 10.096], [9.066, 7.629, 9.41], [6.115, 6.083, 10.076], [5.575, 1.616, 12.9], [9.552, 9.096, 9.933], [6.047, 2.147, 11.451], [1.452, 8.335, 6.619], [1.031, 9.946, 8.62], [2.397, 6.936, 10.32], [2.218, 1.995, 10.273], [5.306, 8.948, 6.137], [1.866, 5.572, 10.958], [5.682, 6.704, 12.549], [5.923, 6.235, 5.495], [10.247, 4.506, 8.805], [1.723, 9.815, 7.198], [6.281, 4.722, 6.067], [6.855, 5.044, 7.556], [4.933, 3.802, 6.139], [8.547, 2.899, 7.474], [9.44, 5.187, 6.402], [0.447, 2.175, 8.068], [0.943, 2.064, 6.498], [4.836, 10.209, 7.096], [1.731, 1.479, 11.731], [8.766, 3.111, 11.55], [2.279, 9.362, 16.287], [1.269, 1.456, 19.488], [-0.186, 6.465, 23.497], [-0.192, 8.907, 23.559], [8.563, 2.519, 23.136], [1.559, 6.514, 21.539], [3.309, 6.464, 23.496], [1.56, 1.267, 21.555], [1.559, 7.76, 23.128], [3.715, 4.105, 18.244], [3.26, 10.498, 19.849], [8.56, 9.239, 21.746], [1.964, 5.066, 17.621], [5.062, 2.519, 23.136], [8.965, 2.022, 15.486], [4.914, 1.249, 19.229], [9.685, 4.641, 17.1], [1.619, 6.357, 19.368], [5.057, 6.518, 21.538], [2.943, 2.53, 19.278], [-0.187, 5.102, 22.02], [1.56, 3.985, 21.739], [6.811, 8.907, 23.561], [-0.189, 3.664, 23.555], [6.697, 0.443, 19.819], [8.56, 7.763, 23.129], [-0.278, 4.136, 14.406], [-0.25, 2.663, 19.319], [2.204, 4.863, 14.385], [4.528, 5.264, 14.918], [4.522, 0.148, 17.518], [8.599, 7.473, 15.103], [3.31, 10.354, 22.037], [-0.213, 10.457, 19.933], [8.563, 6.515, 21.542], [2.98, 9.18, 18.34], [6.812, 10.355, 22.039], [5.062, 3.99, 21.742], [6.812, 1.222, 23.514], [1.561, 2.517, 23.137], [-0.19, 10.354, 22.037], [8.564, 3.985, 21.737], [6.814, 5.101, 22.018], [-0.186, 1.22, 23.513], [3.309, 8.905, 23.557], [8.511, 1.338, 19.42], [3.312, 1.219, 23.512], [6.722, 6.713, 15.464], [3.437, 5.228, 19.876], [5.185, 2.814, 18.136], [0.063, 5.242, 19.935], [5.062, 9.243, 21.749], [6.814, 3.664, 23.551], [5.061, 1.271, 21.555], [5.06, 7.761, 23.128], [3.18, 7.718, 19.738], [4.818, 7.075, 16.127], [8.911, 0.241, 17.826], [3.31, 5.101, 22.02], [1.56, 9.24, 21.746], [7.036, 5.52, 19.78], [8.562, 1.266, 21.556], [0.309, 10.549, 15.677], [6.809, 6.467, 23.492], [4.842, 8.944, 15.404], [8.978, 4.517, 18.868], [7.529, 3.92, 14.3], [9.137, 9.111, 14.082], [3.31, 3.662, 23.553], [0.671, 5.165, 15.917], [8.708, 0.116, 15.835], [5.044, 6.868, 19.422], [7.637, 6.809, 19.592], [2.339, 8.318, 15.324], [0.384, 8.731, 13.064], [0.115, 6.732, 12.692], [1.105, 4.666, 12.589], [3.53, 4.505, 14.39], [1.005, 2.733, 12.352], [1.55, 0.383, 17.759], [1.948, 8.576, 14.066], [6.792, 7.872, 19.693], [6.398, 5.436, 13.886], [8.801, 6.845, 18.873], [1.3, 10.356, 16.497], [4.692, 8.164, 17.876], [2.957, 1.036, 12.72], [9.538, 8.778, 18.465], [0.994, 8.06, 18.473], [4.922, 5.687, 17.749], [2.785, 7.151, 15.84], [3.846, 3.304, 13.793]]}, "run_times": ["melt and quench of 2 cells with the learned potential PET-MAD, 64 runs (164 atoms): 2,344 to 6,112 s each on 4 vCPUs (AMD EPYC, Intel Xeon).", "r²SCAN relaxation, 128 runs (164 atoms): 100 to 1,274 s each on 16 vCPUs (AMD EPYC, Intel Xeon).", "HSE06 single point, 4 runs (164 atoms): 484 to 896 s each on 16 vCPUs (AMD EPYC, Intel Xeon)."]}